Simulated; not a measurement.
{"material": "amorphous Sb₃₉As₂₂Te₃₉", "nominal_atomic_percent": {"As": 22.0, "Sb": 39.0, "Te": 39.0}, "how_its_cells_were_made": "A learned potential (a NEP) cooled 6 melts of about 100 atoms (starting temperature 1200 K) at 0.7 to 2.1 K/ps, under 0.3 GPa, and another, PET-MAD, annealed them. VASP, in r²SCAN+rVV10 without spin, then relaxed each glass's atoms and volume at 0 K. The melts were cooled under a load, which was chosen to bring six trial glasses near their measured densities. So fast a quench leaves more disorder than a real glass has, and the composition may really crystallise or unmix.", "cell": "Number 4 of 6. One cell's values scatter about the glass's.", "atoms_in_the_cell": {"As": 22, "Sb": 40, "Te": 40}, "structure": {"method": "A learned potential's quench, last relaxed in r²SCAN+rVV10 by our DFT code.", "cubic_cell_side_angstrom": 14.944, "positions_angstrom": {"As": [[9.58, 4.44, 9.06], [6.78, 12.17, 14.86], [6.12, 3.91, 1.96], [2.11, 10.08, 3.2], [5.14, 4.08, 14.65], [10.45, 6.4, 3.17], [13.32, 6.06, 4.16], [5.08, 12.05, 1.72], [8.77, 11.34, 1.02], [14.88, 9.44, 2.27], [6.95, 9.9, 13.84], [4.28, 2.57, 2.96], [4.84, 10.22, 12.57], [14.35, 10.25, 10.22], [0.56, 7.57, 0.78], [12.25, 9.41, 11.21], [5.55, 0.45, 3.01], [12.89, 4.99, 9.9], [1.89, 7.06, 5.95], [8.4, 10.89, 12.01], [3.15, 2.56, 14.65], [6.25, 11.7, 9.08]], "Sb": [[7.48, 1.6, 1.51], [8.68, 6.54, 1.12], [13.52, 8.68, 4.74], [9.22, 6.14, 5.53], [6.46, 9.14, 7.4], [8.33, 13.23, 8.24], [4.45, 13.01, 7.64], [13.84, 2.63, 9.02], [0.26, 6.23, 10.45], [3.45, 7.82, 3.89], [11.49, 12.08, 5.06], [9.67, 2.65, 11.14], [2.34, 1.42, 6.41], [6.5, 2.32, 8.09], [3.35, 10.26, 0.81], [3.05, 13.85, 4.99], [7.69, 9.55, 2.78], [0.12, 8.31, 8.49], [1.44, 14.3, 10.16], [9.32, 2.39, 7.3], [11.1, 9.72, 8.72], [11.45, 11.89, 12.38], [13.01, 1.03, 4.95], [6.18, 12.38, 11.6], [0.3, 4.92, 5.67], [4.28, 1.4, 12.51], [3.54, 6.21, 14.85], [4.09, 14.43, 1.01], [12.97, 0.75, 12.61], [14.32, 2.93, 1.3], [10.16, 6.59, 11.95], [0.74, 12.35, 6.06], [5.46, 7.91, 11.37], [3.83, 5.93, 7.39], [1.75, 4.43, 13.3], [14.2, 8.84, 13.69], [6.82, 11.89, 4.29], [14.77, 11.24, 0.21], [1.96, 4.38, 9.04], [11.82, 14.47, 1.23]], "Te": [[2.08, 11.69, 8.72], [10.31, 14.86, 13.8], [11.96, 11.51, 0.3], [9.23, 13.2, 2.8], [4.56, 10.52, 5.77], [5.49, 8.43, 1.25], [6.63, 7.18, 5.16], [10.92, 8.96, 3.54], [3.01, 13.76, 12.51], [14.52, 0.24, 0.21], [10.54, 14.65, 5.72], [11.68, 0.93, 9.83], [4.62, 3.17, 5.51], [11.74, 2.52, 2.35], [0.74, 2.66, 3.87], [12.25, 4.5, 12.4], [7.05, 5.05, 9.2], [6.81, 0.95, 13.78], [3.72, 4.67, 11.26], [6.83, 14.66, 6.32], [3.91, 8.38, 9.03], [8.61, 3.53, 4.79], [9.47, 4.04, 0.03], [2.62, 5.52, 2.47], [8.67, 10.92, 6.36], [1.33, 9.55, 11.96], [14.64, 14.74, 7.25], [10.37, 8.07, 14.33], [1.73, 14.32, 2.56], [13.8, 12.8, 3.59], [3.68, 0.74, 8.94], [12.28, 3.34, 6.48], [12.59, 11.89, 7.85], [12.52, 7.53, 7.47], [7.94, 4.95, 12.77], [0.58, 1.95, 11.47], [13.41, 6.14, 1.52], [8.05, 8.79, 10.5], [14.02, 13.07, 12.09], [7.52, 0.78, 10.31]]}}, "density": {"method": "The volume that VASP's r²SCAN+rVV10 gave after the learned potential's quench.", "known_error": "It was about 4% under the measured density in 32 chalcogenide glasses and films.", "g_per_cm3": 5.78}, "thermal_conductivity": {"method": "Calculated by the harmonic theory of Allen and Feldman, in r²SCAN+rVV10 without spin, by our plane-wave PAW DFT code. That relaxed the cell's atoms again at its volume, to 0.003 eV/Å, and found its force constants by perturbation theory, at 300 eV and Γ. They were interpolated to 4×4×4 wavevectors, with the long-ranged forces of the Born charges. A mode's diffusivity sums its couplings to the others by the heat flux, and we gave that sum's delta function a Gaussian's standard deviation of 0.29 meV, which is four spacings of the lower half of the modes. The modes have Bose–Einstein statistics, and the structure is frozen at every temperature. Anharmonicity, the long free paths of sound waves, any electrons' heat and a film's interfaces are left out.", "known_error": "It usually reads low, and it failed its check on changes. For about 35 chalcogenide glasses and films at room temperature, it gave a median of about 0.75 of the measured value, and 0.6 to 1.15 for eight in ten. Most bulk selenides read about 0.7, as did Ge₂Sb₂Te₅, the best-measured film, while one laboratory's films and two Te-rich glasses mostly read high. It followed the changes among bulk Ge–Ga–Se glasses, but among like tellurides it did worse than assuming none. Other temperatures are unchecked, and many such glasses soften or crystallise below 600 K.", "at_300_k_w_per_m_k": 0.163, "along_x_y_and_z_at_300_k_w_per_m_k": [0.159, 0.143, 0.188], "by_temperature_w_per_m_k": {"100 K": 0.153, "150 K": 0.159, "200 K": 0.162, "250 K": 0.163, "300 K": 0.163, "400 K": 0.164, "500 K": 0.164, "600 K": 0.164}}, "dielectric_response": {"method": "Perturbation theory in r²SCAN+rVV10 by our DFT code, on one shifted k-point, with the ions' part from the harmonic modes at Γ. One soft mode can dominate that part in a cell.", "known_error": "These weren't checked against measurements, and defect levels in a quenched cell's gap can inflate them. In 99 chalcogenide cells the electronic constant was a median 6% above that of a method in VASP, and the static one 9%. In this cell, the program warned that the k-points may be too few for this response.", "electronic_dielectric_constant": 22.7, "static_dielectric_constant": 47.5, "mean_born_charges_e": {"As": -0.51, "Sb": 2.47, "Te": -2.19}}, "notes_on_the_results": {"remarks": ["3 of the 6 melts showed Bragg peaks at first, and ended amorphous only when cooled again, faster."]}, "run_times": ["r²SCAN+rVV10 relaxation, perturbation theory with a field and Allen–Feldman sums in our DFT code (102 atoms): 3,089 s on 16 vCPUs (AMD EPYC)."]}